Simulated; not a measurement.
{"formula": "Co2Sn3Se3", "space_group": "R-3", "property": "refractive index and optical absorption", "method": {"name": "r²SCAN by independent particles, moved to HSE06's gap, without excitons, local fields, phonons or spin–orbit coupling", "program": "dft", "known_error": "In our tests on 54 crystals with direct gaps over 1.2 eV, it missed the refractive index measured below the gap by 3% on average, while Abbe numbers were about a quarter too high, and absorption near the edge was often only half the measured."}, "notes": ["The onsets share the error of HSE06's gap. In our tests on eight compounds of Cr, Fe, Co or Ni without moments, HSE06's gap was always wider than the measured one, by 0.5 to 2.3 eV, about as much as it lay above plain r²SCAN's."], "values": {"refractive_index_at_long_wavelengths": 4.04, "electronic_permittivity": 16.3, "refractive_index_at_589_nm": 5.19, "refractive_index_at_589_nm_by_polarisation": {"across c": 5.26, "along c": 5.03}, "birefringence_at_long_wavelengths": 0.068, "birefringence_at_589_nm": 0.231, "abbe_number": null, "onset_of_direct_absorption_at_1_per_μm_eV": 1.23, "onset_above_band_gap_eV": 0.3, "onset_of_direct_absorption_at_10_per_μm_eV": 1.78, "direct_absorption_at_589_nm_per_μm": 32, "efficiency_of_an_ideal_solar_cell_0.5_μm_thick_by_direct_absorption_percent": 23.0}, "structure": {"cell": {"a": 12.355, "c": 15.078}, "sites": [["Co", "6c", 0, 0, 0.243], ["Co", "18f", 0.0005, 0.4973, 0.7583], ["Sn", "18f", 0.0044, 0.838, 0.3396], ["Sn", "18f", 0.057, 0.2705, 0.9429], ["Se", "18f", 0.0116, 0.8372, 0.834], ["Se", "18f", 0.0553, 0.4496, 0.1043]], "relaxed_in": "r²SCAN", "starting_structure": "a calculated one from the Materials Project"}, "ground_state": {"method": "r²SCAN", "program": "dft", "energy_above_hull_meV_per_atom": 0, "magnetic_order": "none"}, "notes_on_the_results": {"notes": ["Every transition is moved up by 0.48 eV, which makes the least direct gap 1.13 eV, as in HSE06. The band gap in HSE06 is 0.93 eV, and without phonons nothing is absorbed between the two.", "The transition across r²SCAN's least direct gap, at Γ, is allowed: its Kane energy 2|p|²/m is 1.40 eV, as a mean over polarisations (2.1 across c and 0.00 along c). That is summed over the 2 transitions within about 0.03 eV of the lowest.", "Some polarisation reaches 1 per μm at 1.17 eV, and at 1.27 eV all of them do, a spread of 0.10 eV. By axis, it is first reached at 1.17 eV across c and 1.27 eV along c.", "Up to 8 eV, the mean ε₂, smoothed, has a peak of 22 at 2.7 eV.", "Light of 589 nm lies above the direct gap, so the index there is the real part of a complex one, which we haven't tested and which can change fast with the wavelength. The mean index doesn't rise from 656 nm to 486, where it is 5.44 and 4.73, so it has no Abbe number.", "Sunlight (AM1.5G) offers 51.8 mA/cm² above the band gap of 0.93 eV, of which a film 500 nm thick on a mirror, with no reflection at its front, absorbs 39.3 by direct transitions. With only the radiative loss of a perfect absorber with that gap, a film's efficiency would be 23.0%.", "The remaining notes are on the crystal's structure and ground state.", "At its size, the gap in r²SCAN is typically 20 to 40% too narrow, by our tests, and can be under half the real one."]}, "run_times": {"this_property": ["HSE06 single point with band energies (32 atoms, 3×3×3 k-mesh, bands at 6 k-points): 82 s on 32 vCPUs (AMD EPYC).", "HSE06 single point (32 atoms, 3×3×3 k-mesh): 5.0 min on 32 vCPUs (AMD EPYC).", "r²SCAN single point with independent-particle optics, 2 runs (32 atoms, 54 k-points): 39 s (1 k-point for the optics, 85 empty bands) and 38 min (166 empty bands) on 16 vCPUs (AMD EPYC).", "Together these used 14 vCPU-hours."]}}